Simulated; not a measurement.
{"formula": "Cs3KOs2O8", "space_group": "P-3m1", "property": "orbital make-up of the electronic states", "method": {"name": "r²SCAN, with Löwdin's projections of the states", "program": "our DFT code", "known_error": "In our tests on 61 crystals, our DFT code and VASP agreed within 0.05 eV on a centre and 1 point on a share nine times in ten, but another choice of orbitals often changes a share by 10 to 60% of itself, and typically moves a centre by 0.1 eV, or by 0.3 for an early metal's d and 0.7 for a metal's p."}, "notes": ["Our DFT code projects the states on free atoms' orbitals, made orthogonal by Löwdin's method, and our own script averages over energy, so counts and shares are approximate.", "A shell's centre is the mean energy of the middle 80% of its filled states, over all its element's atoms, and its marks are the means around their 10% and 90% points. Its count includes its share of the bonds, so a formally empty shell has one too.", "What a shell has below the lowest energy that is counted, as in the 2s bands of N, O and F, is left out, so its count can be short.", "Energies are from the valence-band top, and states are counted down to −12 eV, or −17 for Cs 5p and K 3p. A shell may have gaps between its marks, so its centre is a mean and needn't be a level. Weight in a distant band can pull a mark far out, and the centre too.", "The shares of the highest filled and the lowest empty state are means over any states that are degenerate with them. Those within 0.3 eV can differ, since a flatter band nearby can outweigh that state.", "The rest of the states lies in shells that aren't named, such as most elements' outer s, or in no orbital, as between the atoms. Most metals' empty p shells aren't projected on, so their neighbours' counts and shares take in part of that weight.", "The empty d shell of Cs isn't projected on, so the other atoms' shares take in part of that weight.", "These states are calculated without spin–orbit coupling, which would split Cs 5p and Os 5d.", "The remaining notes are on the crystal's structure and ground state.", "With spin–orbit coupling a gap in r²SCAN is usually too narrow, so it needn't be nearer the real one than the gap without.", "The magnetic orders were compared without spin–orbit coupling, which is strong on Os, and can change which is lowest.", "r²SCAN can choose the wrong magnetic order, or give one to a crystal that really has none."], "caution": "The crystal's structure or ground state is in some doubt; see the notes after the results.", "values": {"filled_shells": {"Cs 5p": {"electrons_per_atom": 5.9, "centre_eV": -8.81, "lower_mark_eV": -9.1, "upper_mark_eV": -7.8}, "K 3p": {"electrons_per_atom": 6.0, "centre_eV": -13.77, "lower_mark_eV": -13.8, "upper_mark_eV": -13.7}, "Os 5d": {"electrons_per_atom": 5.1, "centre_eV": -6.0, "lower_mark_eV": -7.3, "upper_mark_eV": -0.4}, "O 2p": {"electrons_per_atom": 4.9, "centre_eV": -4.51, "lower_mark_eV": -6.8, "upper_mark_eV": -2.4}}, "shares_within_0.3_eV_of_the_valence_band_top_percent": {"O 2p": 53, "Os 5d": 43, "the rest": 4}, "shares_within_0.3_eV_of_the_conduction_band_bottom_percent": {"Os 5d": 51, "O 2p": 43, "the rest": 6}, "shares_of_the_highest_filled_state_percent": {"O 2p": 54, "Os 5d": 42, "the rest": 3}, "shares_of_the_lowest_empty_state_percent": {"Os 5d": 51, "O 2p": 40, "the rest": 9}}, "structure": {"cell": {"a": 6.438, "c": 8.422}, "sites": [["Cs", "1a", 0, 0, 0], ["Cs", "2d", "1/3", "2/3", 0.3438], ["K", "1b", 0, 0, 0.5], ["Os", "2d", "1/3", "2/3", 0.7897], ["O", "2d", "1/3", "2/3", 0.9994], ["O", "6i", 0.185, 0.815, 0.7044]], "relaxed_in": "r²SCAN", "starting_structure": "a calculated one from the Alexandria database"}, "ground_state": {"method": "r²SCAN", "program": "our DFT code", "energy_above_hull_meV_per_atom": 20, "magnetic_order": "antiferromagnetic"}, "notes_on_the_results": {"notes": ["The highest energy at which Cs 5p holds most of the states is −8.53 eV, and the next band begins 1.35 eV above that. The highest energy at which K 3p holds most of the states is −13.68 eV, and the next band begins 4.40 eV above that.", "The remaining notes are on the crystal's structure and ground state.", "Without a U, the gap in r²SCAN of a compound with moments on an open d shell can be several times too narrow."]}, "run_times": {"this_property": ["Our DFT code, r²SCAN single point with density of states (28 atoms, 36 k-points, 315-point k-mesh for the density of states, spin-polarised): 2.3 min on 16 vCPUs (Intel Xeon)."]}}